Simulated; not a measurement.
{"material": "Pd(001) on Mo₂C(111) (ζ-Fe₂N structure)", "family": "metal films on conducting carbides and nitrides", "design": {"metal": "Pd(001)", "substrate": "Mo2C(111)"}, "interface": "Pd(001) on Mo₂C(111) (ζ-Fe₂N structure)", "metal_structure": "fcc", "model": "A clean film on a clean face, at 0 K. It is strained to a common cell with at least six of its atoms to a layer, and never to a smaller one or a multiple of that, even where the two lattices match, so it usually meets the face at many different sites. The work of adhesion is the work to part them, or twice the metal's surface energy if that is less. The contact angle follows from it by the Young–Dupré equation.", "method": "r²SCAN+rVV10 with PAW at 450 eV, in the DFT code. The learned potential PET-MAD searched for the face's reconstruction and the film's placing, and DFT relaxed the lowest that it found, with the ceramic's lower half held and the film's outer layers rigid. There is no dipole correction. Each material's crystal and surface energy, and an insulator's band edges, were calculated once beforehand, and aren't among this design's timed runs.", "check_against_measurements": {"summary": "The work of adhesion was compared with published wetting, mostly read at second hand (Samsonov 1980, Xiao 1996, Nicholas 1998, Frage 2002, and others). Nearly all is of liquid drops, whose works were divided by 0.78, the median ratio of the liquids' measured tensions to the calculated surface energies. Only six pairs on these crystals were scored, too few for a verdict. Changes between Ag, Cu, Co and Ni on TiN were 0.89 J/m² off, against 1.68 for predicting none. The one change of substrate was 2.7 J/m² off, against a single doubtful angle for Co on ZrN, so the least change is supported only for a change of metal. On TiN and TiC, Ag, Cu, Co and Sn came out 0.5 to 1.2 J/m² too high. Pairs that reacted in the laboratory or were disputed were left out, though some are allowed here, such as Co on TiC. The angle was not scored, and the height is unchecked. Those six are all on the rock salt structure. Two that were found later, Cu on Mo₂C and Ag on Ti₂SnC, were missed by 0.1 and 0.2 J/m². The second was calculated to wet fully, so its value is just twice silver's surface energy. The other structures are unchecked, as are films of Sb, Bi and compounds.", "properties": {"work of adhesion": {"bar": "missed, with an error in a change of 1.30 J/m² where at most 0.45 was allowed, on 4 independent changes where 8 were needed", "least_change_taken_as_resolved": "1.5 J/m²"}}}, "known_limit": "The work to part is the strained film's, while the metal's surface energy is the unstrained one. The contact angle, the cap on the work of adhesion and any interface energy therefore mix the two, and may be biased where the strain changes the film's area by over 5%, as it does in this cell. The size of that bias wasn't calculated.", "caution": "Some of these results are doubtful; see the notes after them.", "work_of_adhesion_J_per_m2": 4.04, "work_to_part_J_per_m2": 4.04, "work_to_part_before_sides_relax_J_per_m2": 4.87, "work_to_part_by_PET_MAD_J_per_m2": 3.27, "given_back_as_sides_relax_J_per_m2": {"film": 0.61, "ceramic": 0.22}, "contact_angle_degrees": 22, "metal_surface_energy_J_per_m2": 2.1, "ceramic_surface_energy_mean_of_both_faces_J_per_m2": 3.09, "first_layer_above_highest_ceramic_atom_angstrom": 1.39, "first_layer_to_nearest_ceramic_atom": {"Pd–Mo": {"least_angstrom": 2.43, "mean_angstrom": 2.6, "film_atoms": 14, "film_atoms_near_the_least": 13, "near_means_within_angstrom": 0.35}, "Pd–C": {"least_angstrom": 2.06, "mean_angstrom": 2.88, "film_atoms": 14, "film_atoms_near_the_least": 4, "near_means_within_angstrom": 0.35}}, "in_the_top_angstrom_of_a_cell_of_the_bare_face": "3 Mo and 2 C", "area_angstrom2": 98.0, "film_principal_strains": [-0.0152, -0.0617], "angle_as_laid_between_film_shortest_in_plane_bond_and_face_shortest_repeat_degrees": 22.1, "k_mesh": [4, 2, 1], "crystals": ["Mo₂C is indexed in Pbcn, with a = 4.718 Å, b = 6.040 Å, c = 5.197 Å, as DFT relaxed it. It started from the Materials Project's entry mp-1552, which PET-MAD relaxed first."], "structure_relaxed_by_PET_MAD": {"cell_angstrom": [[-3.171, 6.978, 0.0], [-10.868, -6.978, 0.0], [0.0, 0.0, 27.22]], "elements": ["Mo", "Mo", "Mo", "Mo", "Mo", "Mo", "C", "C", "C", "C", "Mo", "Mo", "Mo", "Mo", "C", "C", "C", "C", "Mo", "Mo", "Mo", "Mo", "Mo", "Mo", "Mo", "Mo", "Mo", "Mo", "Mo", "Mo", "C", "C", "C", "C", "Mo", "Mo", "Mo", "Mo", "C", "C", "C", "C", "Mo", "Mo", "Mo", "Mo", "Mo", "Mo", "Mo", "Mo", "Mo", "Mo", "Mo", "Mo", "C", "C", "C", "C", "Mo", "Mo", "Mo", "Mo", "C", "C", "C", "C", "Mo", "Mo", "Mo", "Mo", "Mo", "Mo", "Pd", "Pd", "Pd", "Pd", "Pd", "Pd", "Pd", "Pd", "Pd", "Pd", "Pd", "Pd", "Pd", "Pd", "Pd", "Pd", "Pd", "Pd", "Pd", "Pd", "Pd", "Pd", "Pd", "Pd", "Pd", "Pd", "Pd", "Pd", "Pd", "Pd", "Pd", "Pd", "Pd", "Pd", "Pd", "Pd", "Pd", "Pd", "Pd", "Pd", "Pd", "Pd", "Pd", "Pd", "Pd", "Pd", "Pd", "Pd", "Pd", "Pd", "Pd", "Pd", "Pd", "Pd", "Pd", "Pd"], "positions_angstrom": [[-4.272, 0.836, 5.5], [-11.291, 0.836, 5.5], [-1.466, 0.463, 6.064], [-8.486, 0.463, 6.064], [-6.262, -1.49, 6.278], [-13.281, -1.49, 6.278], [-2.832, 2.102, 6.064], [-9.851, 2.102, 6.064], [-4.445, 5.328, 6.086], [-8.293, -1.649, 6.086], [-3.3, -1.716, 6.608], [-10.319, -1.716, 6.608], [-4.332, 3.382, 6.91], [-8.18, -3.595, 6.91], [-6.412, 3.217, 6.891], [-10.26, -3.76, 6.891], [-4.776, -0.235, 7.039], [-11.796, -0.235, 7.039], [-1.436, 3.144, 7.264], [-8.456, 3.144, 7.264], [-6.292, 1.204, 7.472], [-10.14, -5.774, 7.472], [-3.293, 0.91, 8.03], [-10.313, 0.91, 8.03], [-4.332, 6.031, 8.271], [-8.18, -0.946, 8.271], [-5.282, -1.238, 8.809], [-12.301, -1.238, 8.809], [-6.242, 3.809, 9.06], [-10.09, -3.168, 9.06], [-6.734, 0.193, 9.286], [-10.583, -6.784, 9.286], [-5.149, -3.296, 9.286], [-12.168, -3.296, 9.286], [-3.379, 3.549, 9.51], [-7.227, -3.429, 9.51], [-1.134, 1.656, 9.865], [-8.161, 1.657, 9.887], [-3.213, 1.517, 10.078], [-10.24, 1.52, 10.093], [-4.816, 5.003, 10.045], [-8.661, -1.991, 10.073], [-5.294, 1.378, 10.268], [-9.152, -5.604, 10.298], [-3.092, -0.54, 10.564], [-10.095, -0.534, 10.563], [-3.356, 6.135, 11.053], [-7.215, -0.821, 11.069], [-5.06, -2.664, 11.302], [-12.053, -2.664, 11.301], [-5.233, 3.966, 11.815], [-9.029, -3.034, 11.882], [-3.039, 1.968, 12.124], [-10.09, 1.983, 12.142], [-3.544, -1.591, 12.319], [-10.54, -1.582, 12.299], [-5.148, 1.896, 12.344], [-8.978, -5.077, 12.455], [-7.234, 1.76, 12.53], [-11.072, -5.275, 12.488], [-5.055, -0.142, 12.771], [-12.048, -0.153, 12.761], [-3.216, 6.719, 13.211], [-7.077, -0.162, 13.293], [-1.63, 3.154, 13.064], [-8.745, 3.171, 13.107], [-2.109, -0.383, 13.244], [-9.139, -0.374, 13.286], [-3.034, 4.633, 13.42], [-6.962, -2.246, 13.485], [-4.111, -2.711, 13.928], [-10.92, -2.821, 13.874], [-6.857, 2.58, 15.818], [-8.145, 6.076, 15.564], [-9.411, 3.49, 15.606], [-10.024, 0.873, 15.422], [-10.605, 7.036, 15.416], [-12.036, 4.776, 15.466], [-12.207, 2.237, 14.564], [-14.243, -0.038, 15.3], [-14.904, 5.821, 15.469], [-14.898, 2.601, 15.635], [-17.068, 0.995, 15.206], [-5.548, 5.17, 15.603], [-17.185, 3.992, 15.823], [-8.034, 9.675, 14.233], [-5.035, 3.259, 17.68], [-6.573, 6.743, 17.683], [-7.555, 4.298, 17.7], [-8.43, 1.719, 17.699], [-9.049, 7.731, 17.655], [-10.033, 5.282, 17.609], [-10.889, 2.758, 17.646], [-11.735, 0.316, 17.662], [-12.497, 6.243, 17.652], [-13.296, 3.713, 17.59], [-14.142, 1.235, 17.73], [-14.964, -1.221, 17.748], [-15.673, 4.748, 17.793], [-16.615, 2.217, 17.735], [-6.708, 2.503, 19.774], [-8.293, 5.992, 19.774], [-9.166, 3.5, 19.774], [-10.039, 1.008, 19.774], [-10.752, 6.989, 19.774], [-11.625, 4.497, 19.774], [-12.498, 2.005, 19.774], [-13.371, -0.487, 19.774], [-14.084, 5.493, 19.774], [-14.957, 3.001, 19.774], [-15.83, 0.509, 19.774], [-5.835, 4.995, 19.774], [-17.415, 3.998, 19.774], [-7.42, 8.484, 19.774], [-5.042, 3.251, 21.72], [-6.628, 6.739, 21.72], [-7.5, 4.247, 21.72], [-8.374, 1.755, 21.72], [-9.086, 7.736, 21.72], [-9.959, 5.244, 21.72], [-10.832, 2.752, 21.72], [-11.705, 0.26, 21.72], [-12.418, 6.241, 21.72], [-13.291, 3.749, 21.72], [-14.164, 1.257, 21.72], [-15.037, -1.235, 21.72], [-15.75, 4.746, 21.72], [-16.623, 2.254, 21.72]]}, "structure_relaxed_by_DFT": {"cell_angstrom": [[-3.171, 6.978, 0.0], [-10.868, -6.978, 0.0], [0.0, 0.0, 27.22]], "elements": ["Mo", "Mo", "Mo", "Mo", "Mo", "Mo", "C", "C", "C", "C", "Mo", "Mo", "Mo", "Mo", "C", "C", "C", "C", "Mo", "Mo", "Mo", "Mo", "Mo", "Mo", "Mo", "Mo", "Mo", "Mo", "Mo", "Mo", "C", "C", "C", "C", "Mo", "Mo", "Mo", "Mo", "C", "C", "C", "C", "Mo", "Mo", "Mo", "Mo", "Mo", "Mo", "Mo", "Mo", "Mo", "Mo", "Mo", "Mo", "C", "C", "C", "C", "Mo", "Mo", "Mo", "Mo", "C", "C", "C", "C", "Mo", "Mo", "Mo", "Mo", "Mo", "Mo", "Pd", "Pd", "Pd", "Pd", "Pd", "Pd", "Pd", "Pd", "Pd", "Pd", "Pd", "Pd", "Pd", "Pd", "Pd", "Pd", "Pd", "Pd", "Pd", "Pd", "Pd", "Pd", "Pd", "Pd", "Pd", "Pd", "Pd", "Pd", "Pd", "Pd", "Pd", "Pd", "Pd", "Pd", "Pd", "Pd", "Pd", "Pd", "Pd", "Pd", "Pd", "Pd", "Pd", "Pd", "Pd", "Pd", "Pd", "Pd", "Pd", "Pd", "Pd", "Pd", "Pd", "Pd", "Pd", "Pd"], "positions_angstrom": [[-4.272, 0.836, 5.5], [-11.291, 0.836, 5.5], [-1.466, 0.463, 6.064], [-8.486, 0.463, 6.064], [-6.262, -1.49, 6.278], [-13.281, -1.49, 6.278], [-2.832, 2.102, 6.064], [-9.851, 2.102, 6.064], [-4.445, 5.328, 6.086], [-8.293, -1.649, 6.086], [-3.3, -1.716, 6.608], [-10.319, -1.716, 6.608], [-4.332, 3.382, 6.91], [-8.18, -3.595, 6.91], [-6.412, 3.217, 6.891], [-10.26, -3.76, 6.891], [-4.776, -0.235, 7.039], [-11.796, -0.235, 7.039], [-1.436, 3.144, 7.264], [-8.456, 3.144, 7.264], [-6.292, 1.204, 7.472], [-10.14, -5.774, 7.472], [-3.293, 0.91, 8.03], [-10.313, 0.91, 8.03], [-4.332, 6.031, 8.271], [-8.18, -0.946, 8.271], [-5.282, -1.238, 8.809], [-12.301, -1.238, 8.809], [-6.242, 3.809, 9.06], [-10.09, -3.168, 9.06], [-6.734, 0.193, 9.286], [-10.583, -6.784, 9.286], [-5.149, -3.296, 9.286], [-12.168, -3.296, 9.286], [-3.379, 3.549, 9.51], [-7.227, -3.429, 9.51], [-1.126, 1.655, 9.861], [-8.145, 1.66, 9.892], [-3.207, 1.527, 10.089], [-10.231, 1.529, 10.095], [-4.819, 4.993, 10.05], [-8.668, -2.003, 10.074], [-5.299, 1.384, 10.281], [-9.155, -5.597, 10.294], [-3.095, -0.544, 10.559], [-10.099, -0.542, 10.552], [-3.351, 6.128, 11.037], [-7.208, -0.836, 11.048], [-5.039, -2.657, 11.292], [-12.041, -2.668, 11.297], [-5.264, 3.966, 11.791], [-9.083, -3.026, 11.856], [-3.032, 2.022, 12.139], [-10.091, 2.037, 12.142], [-3.551, -1.568, 12.319], [-10.563, -1.548, 12.287], [-5.137, 1.912, 12.366], [-8.98, -5.053, 12.466], [-7.23, 1.778, 12.505], [-11.068, -5.226, 12.465], [-5.063, -0.114, 12.787], [-12.061, -0.108, 12.776], [-3.233, 6.754, 13.164], [-7.099, -0.179, 13.225], [-1.624, 3.164, 13.141], [-8.737, 3.172, 13.123], [-2.12, -0.357, 13.238], [-9.174, -0.336, 13.286], [-3.027, 4.668, 13.441], [-6.966, -2.253, 13.484], [-4.151, -2.668, 13.941], [-10.943, -2.725, 13.909], [-6.85, 2.629, 15.817], [-8.161, 6.116, 15.551], [-9.429, 3.523, 15.601], [-10.025, 0.919, 15.392], [-10.577, 7.113, 15.306], [-12.001, 4.818, 15.436], [-12.204, 2.312, 14.527], [-14.271, -0.014, 15.244], [-14.952, 5.939, 15.453], [-14.947, 2.59, 15.568], [-17.142, 1.035, 15.153], [-5.578, 5.232, 15.584], [-17.211, 4.053, 15.828], [-8.066, 9.775, 14.212], [-5.027, 3.287, 17.645], [-6.596, 6.797, 17.637], [-7.557, 4.338, 17.671], [-8.449, 1.751, 17.654], [-9.075, 7.766, 17.616], [-10.042, 5.323, 17.565], [-10.909, 2.798, 17.613], [-11.736, 0.356, 17.649], [-12.5, 6.277, 17.605], [-13.315, 3.756, 17.512], [-14.135, 1.276, 17.665], [-14.99, -1.167, 17.717], [-15.678, 4.79, 17.753], [-16.606, 2.25, 17.689], [-6.709, 2.537, 19.714], [-8.295, 6.026, 19.714], [-9.168, 3.534, 19.714], [-10.041, 1.042, 19.714], [-10.753, 7.022, 19.714], [-11.626, 4.53, 19.714], [-12.499, 2.038, 19.714], [-13.372, -0.454, 19.714], [-14.085, 5.527, 19.714], [-14.958, 3.035, 19.714], [-15.831, 0.543, 19.714], [-5.836, 5.029, 19.714], [-17.417, 4.032, 19.714], [-7.422, 8.517, 19.714], [-5.043, 3.284, 21.66], [-6.629, 6.773, 21.66], [-7.502, 4.281, 21.66], [-8.375, 1.789, 21.66], [-9.088, 7.77, 21.66], [-9.96, 5.278, 21.66], [-10.834, 2.786, 21.66], [-11.706, 0.294, 21.66], [-12.419, 6.275, 21.66], [-13.292, 3.783, 21.66], [-14.165, 1.291, 21.66], [-15.038, -1.201, 21.66], [-15.751, 4.78, 21.66], [-16.624, 2.288, 21.66]]}, "notes_on_the_results": {"warnings": ["The first layer's atoms have moved sideways against one another by 0.6 Å in rms, so that layer has turned or rearranged under the rest of the film, and the results are for that structure. In PET-MAD this placing takes 3.27 J/m² to part, against a median of 3.27 for all 16.", "The first layer has been pulled out of shape. For 1 of its 14 Pd, the nearest atom of the film's other layers is 3.47 Å away, against 2.67 Å as it was laid. Parting the film just behind that layer wasn't calculated.", "In every placing that PET-MAD tried, some atom left its layer, so this interface is not abrupt."]}, "run_times": ["search of a film's placings with PET-MAD (128 atoms): 243 s on 16 vCPUs (AMD EPYC).", "r²SCAN+rVV10 relaxation of a slab, 6 runs (56 to 128 atoms): 79 to 1,096 s each on 16 vCPUs (AMD EPYC)."]}